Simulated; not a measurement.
{"series": "A metal's adatom takes a ligand from the terrace and desorbs (the metal and its face: Pt on Pt(111); the atoms of that element that it already has: 2; its other ligands, which are O atoms: 0; the atoms of that element on the cell's terrace: 4)", "what_changes": "the element that it takes", "about": "These values are gathered from the members' own records, and the series may have further members that aren't given here. A pair of members is compared in the methods that have both. The methods disagree on it if two put it in opposite orders, each by more than any stated margin, and it's otherwise too close to tell if one is within that margin. Signs are counted likewise. A percentage is null where the mean size is within the margin. Agreement between methods doesn't show that they're right.", "quantities": [{"quantity": "the barrier to the ligand's uptake, from the lowest earlier minimum, in eV", "methods_and_checks": ["Plane-wave PAW DFT on slabs in the DFT code, with no zero-point terms. A learned potential proposed the structures, r²SCAN+rVV10 converged them, and any other method is a single point on those. This sort of step hasn't been checked against measurements. In a related check of 14 measured bonds of H, O, Cl and I atoms to metals, r²SCAN+rVV10 overbound by a mean 12% (28% in the four with a halogen), where RPBE erred by 5%. RPBE has no dispersion term, so can put a state that dispersion binds, as it does a large adsorbed molecule, far too high. The methods' agreement is therefore also counted without it. Each member's path starts from just one arrangement. So a difference of several tenths of an eV, or as much as a barrier itself, may only reflect the side from which the ligand comes, or a missed path."], "members": [{"member": "F", "note": "Its own record lists a doubt.", "r²SCAN+rVV10": 0.71, "rev-vdW-DF2": 0.66, "RPBE": 0.73}, {"member": "Cl", "note": "Its own record lists a doubt. Its saddle is very loose, or another motion's. Its path ends 0.34 eV above the lowest adsorbed product found.", "r²SCAN+rVV10": 0.44, "rev-vdW-DF2": 0.37, "RPBE": 0.39}], "agreement": {"margin": 0.03, "all methods but RPBE": {"on_each_member's_sign": {"agree": 2, "disagree": 0}, "on_each_pair's_order": {"agree": 1, "disagree": 0}}, "all methods": {"on_each_member's_sign": {"agree": 2, "disagree": 0}, "on_each_pair's_order": {"agree": 1, "disagree": 0}}, "rev-vdW-DF2 against r²SCAN+rVV10": {"on_each_member's_sign": {"agree": 2, "disagree": 0}, "on_each_pair's_order": {"agree": 1, "disagree": 0}, "mean_difference": -0.06, "mean_absolute_difference_as_percent_of_the_mean_size": 10.4, "mean_absolute_difference_in_changes_between_members_as_percent_of_their_mean_size": 7.4}, "RPBE against r²SCAN+rVV10": {"on_each_member's_sign": {"agree": 2, "disagree": 0}, "on_each_pair's_order": {"agree": 1, "disagree": 0}, "mean_difference": -0.015, "mean_absolute_difference_as_percent_of_the_mean_size": 6.1, "mean_absolute_difference_in_changes_between_members_as_percent_of_their_mean_size": 25.9}}}, {"quantity": "the reaction energy of the ligand's uptake, to the lowest adsorbed product found, in eV", "methods_and_checks": ["Plane-wave PAW DFT on slabs in the DFT code, with no zero-point terms. A learned potential proposed the structures, r²SCAN+rVV10 converged them, and any other method is a single point on those. This sort of step hasn't been checked against measurements. In a related check of 14 measured bonds of H, O, Cl and I atoms to metals, r²SCAN+rVV10 overbound by a mean 12% (28% in the four with a halogen), where RPBE erred by 5%. RPBE has no dispersion term, so can put a state that dispersion binds, as it does a large adsorbed molecule, far too high. The methods' agreement is therefore also counted without it."], "members": [{"member": "F", "note": "Its own record lists a doubt.", "r²SCAN+rVV10": -0.2, "rev-vdW-DF2": -0.3, "RPBE": -0.45}, {"member": "Cl", "note": "Its own record lists a doubt.", "r²SCAN+rVV10": -0.15, "rev-vdW-DF2": -0.21, "RPBE": -0.53}], "agreement": {"margin": 0.03, "all methods but RPBE": {"on_each_member's_sign": {"agree": 2, "disagree": 0}, "on_each_pair's_order": {"agree": 1, "disagree": 0}}, "all methods": {"on_each_member's_sign": {"agree": 2, "disagree": 0}, "on_each_pair's_order": {"agree": 0, "disagree": 1}}, "rev-vdW-DF2 against r²SCAN+rVV10": {"on_each_member's_sign": {"agree": 2, "disagree": 0}, "on_each_pair's_order": {"agree": 1, "disagree": 0}, "mean_difference": -0.08, "mean_absolute_difference_as_percent_of_the_mean_size": 45.7, "mean_absolute_difference_in_changes_between_members_as_percent_of_their_mean_size": 80.0}, "RPBE against r²SCAN+rVV10": {"on_each_member's_sign": {"agree": 2, "disagree": 0}, "on_each_pair's_order": {"agree": 0, "disagree": 1}, "mean_difference": -0.315, "mean_absolute_difference_as_percent_of_the_mean_size": 180.0, "mean_absolute_difference_in_changes_between_members_as_percent_of_their_mean_size": 260.0}}}, {"quantity": "the desorption energy of the lowest adsorbed product found, in eV", "methods_and_checks": ["Plane-wave PAW DFT on slabs in the DFT code, with no zero-point terms. A learned potential proposed the structures, r²SCAN+rVV10 converged them, and any other method is a single point on those. This sort of step hasn't been checked against measurements. In a related check of 14 measured bonds of H, O, Cl and I atoms to metals, r²SCAN+rVV10 overbound by a mean 12% (28% in the four with a halogen), where RPBE erred by 5%. RPBE has no dispersion term, so can put a state that dispersion binds, as it does a large adsorbed molecule, far too high. The methods' agreement is therefore also counted without it."], "members": [{"member": "F", "note": "Its own record lists a doubt.", "r²SCAN+rVV10": 3.75, "rev-vdW-DF2": 3.25, "RPBE": 1.94}, {"member": "Cl", "note": "Its own record lists a doubt.", "r²SCAN+rVV10": 4.28, "rev-vdW-DF2": 3.79, "RPBE": 2.23}], "agreement": {"margin": 0.03, "all methods but RPBE": {"on_each_member's_sign": {"agree": 2, "disagree": 0}, "on_each_pair's_order": {"agree": 1, "disagree": 0}}, "all methods": {"on_each_member's_sign": {"agree": 2, "disagree": 0}, "on_each_pair's_order": {"agree": 1, "disagree": 0}}, "rev-vdW-DF2 against r²SCAN+rVV10": {"on_each_member's_sign": {"agree": 2, "disagree": 0}, "on_each_pair's_order": {"agree": 1, "disagree": 0}, "mean_difference": -0.495, "mean_absolute_difference_as_percent_of_the_mean_size": 12.3, "mean_absolute_difference_in_changes_between_members_as_percent_of_their_mean_size": 1.9}, "RPBE against r²SCAN+rVV10": {"on_each_member's_sign": {"agree": 2, "disagree": 0}, "on_each_pair's_order": {"agree": 1, "disagree": 0}, "mean_difference": -1.93, "mean_absolute_difference_as_percent_of_the_mean_size": 48.1, "mean_absolute_difference_in_changes_between_members_as_percent_of_their_mean_size": 45.3}}}, {"quantity": "the reaction energy, to the product in the gas, in eV", "methods_and_checks": ["Plane-wave PAW DFT on slabs in the DFT code, with no zero-point terms. A learned potential proposed the structures, r²SCAN+rVV10 converged them, and any other method is a single point on those. This sort of step hasn't been checked against measurements. In a related check of 14 measured bonds of H, O, Cl and I atoms to metals, r²SCAN+rVV10 overbound by a mean 12% (28% in the four with a halogen), where RPBE erred by 5%. RPBE has no dispersion term, so can put a state that dispersion binds, as it does a large adsorbed molecule, far too high. The methods' agreement is therefore also counted without it."], "members": [{"member": "F", "note": "Its own record lists a doubt.", "r²SCAN+rVV10": 3.54, "rev-vdW-DF2": 2.96, "RPBE": 1.48}, {"member": "Cl", "note": "Its own record lists a doubt.", "r²SCAN+rVV10": 4.13, "rev-vdW-DF2": 3.58, "RPBE": 1.7}], "agreement": {"margin": 0.03, "all methods but RPBE": {"on_each_member's_sign": {"agree": 2, "disagree": 0}, "on_each_pair's_order": {"agree": 1, "disagree": 0}}, "all methods": {"on_each_member's_sign": {"agree": 2, "disagree": 0}, "on_each_pair's_order": {"agree": 1, "disagree": 0}}, "rev-vdW-DF2 against r²SCAN+rVV10": {"on_each_member's_sign": {"agree": 2, "disagree": 0}, "on_each_pair's_order": {"agree": 1, "disagree": 0}, "mean_difference": -0.565, "mean_absolute_difference_as_percent_of_the_mean_size": 14.7, "mean_absolute_difference_in_changes_between_members_as_percent_of_their_mean_size": 5.1}, "RPBE against r²SCAN+rVV10": {"on_each_member's_sign": {"agree": 2, "disagree": 0}, "on_each_pair's_order": {"agree": 1, "disagree": 0}, "mean_difference": -2.25, "mean_absolute_difference_as_percent_of_the_mean_size": 58.5, "mean_absolute_difference_in_changes_between_members_as_percent_of_their_mean_size": 62.7}}}]}